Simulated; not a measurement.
{"formula": "Fe2Ni3Pd3", "space_group": "Pmmm", "property": "relaxed structure and formation energy", "method": {"name": "r²SCAN", "program": "dft", "known_error": "On magnetic metals in our tests, it missed measured formation enthalpies by 0.08 eV per atom and volumes by 2% on average. Its competing phases and elements may have used any of our builds. Put on one zero, their energies agreed within 0.13 meV per atom in nine of ten, but about one magnetic run in fifty ended in another state."}, "notes": ["A learned potential took the relaxation's first steps, and DFT finished it. No distortion of lower symmetry was looked for, except any that an order of spins or orbitals brings, so the crystal may be unstable against one.", "The hull is built from a list of measured and predicted phases of these elements, in the same method. Most of those were relaxed by a learned potential and then loosely by DFT, which in a few left the potential's cell as it was.", "In our tests the cohesive energies of 22 transition metals missed by 0.4 eV per atom on average, and a compound carries its elements' errors in proportion.", "The states at the Fermi level are averaged over about 0.1 eV.", "A label such as Ni1 counts that element's sites, in the structure's order.", "The formation energy is relative to ferromagnetic bcc Fe, ferromagnetic fcc Ni and fcc Pd (ferromagnetic in r²SCAN, unlike the real metal; the moments lower that metal by about 10 meV per Pd atom).", "Our list of phases has no other structure of this formula, so none was compared.", "r²SCAN puts the magnetic metals Cr, Fe and Co too low in energy beside many of their compounds, so one that has been made can seem unstable, most of all where that element is among its competing phases. In our tests, the formation energies of CoSb, Co₂P, Zr₂Co, HfCo₂, FeGe, FeSi and Cr₃Si lay about 0.1 to 0.2 eV per atom above measured ones, but those of Pt's alloys with Cr or Fe (CrPt₃, FePt, FePt₃ and Fe₃Pt) lay about as far below.", "r²SCAN can give a metal moments that are too large, or that the real one lacks, and can choose the wrong order."], "structure": {"cell": {"a": 3.659, "b": 3.737, "c": 7.425}, "sites": [["Fe", "2q", 0, 0, 0.2392], ["Ni", "1b", 0.5, 0, 0], ["Ni", "1e", 0, 0.5, 0], ["Ni", "1g", 0, 0.5, 0.5], ["Pd", "1d", 0.5, 0, 0.5], ["Pd", "2t", 0.5, 0.5, 0.241]], "relaxed_in": "r²SCAN", "before_relaxation": {"source": "a calculated one from the Alexandria database", "space_group": "Pmmm", "cell": {"a": 3.702, "b": 3.768, "c": 7.485}, "sites": [["Fe", "2q", 0, 0, 0.2392], ["Ni", "1b", 0.5, 0, 0], ["Ni", "1e", 0, 0.5, 0], ["Ni", "1g", 0, 0.5, 0.5], ["Pd", "1d", 0.5, 0, 0.5], ["Pd", "2t", 0.5, 0.5, 0.241]]}}, "values": {"formation_energy_eV_per_atom": -0.104, "energy_above_hull_meV_per_atom": 41, "cohesive_energy_eV_per_atom": 4.55, "band_gap_eV": 0.0, "states_at_fermi_level_per_eV_per_atom": 0.65, "unenhanced_sommerfeld_coefficient_mJ_per_K2_per_mol_of_atoms": 1.53, "density_g_per_cm3": 9.93, "volume_Å3_per_atom": 12.69, "magnetic_order": "ferromagnetic", "kind_of_order_is_decided_in_this_method": true, "net_moment_μB_per_formula_unit": 10.01, "dimensions_of_bonding": 3, "is_polar": false, "nearest_neighbours_Å": {"Fe–Ni": 2.55, "Ni–Pd": 2.56}, "neighbours": {"Fe": "6 Ni (2 at 2.55, 2 at 2.58 and 2 at 2.69 Å) and 6 Pd (4 at 2.62 and 2 at 2.66 Å) [cuboctahedron]", "Ni1": "4 Fe at 2.55 Å, 4 Pd at 2.59 Å and 4 Ni at 2.62 Å [cuboctahedron]", "Ni2": "4 Pd at 2.56 Å, 4 Fe at 2.58 Å and 4 Ni at 2.62 Å [cuboctahedron]", "Ni3": "8 Pd (4 at 2.62 and 4 at 2.65 Å) and 4 Fe at 2.69 Å [cuboctahedron]", "Pd1": "4 Ni at 2.62 Å, 4 Fe at 2.66 Å and 4 Pd at 2.68 Å [cuboctahedron]", "Pd2": "6 Ni (2 at 2.56, 2 at 2.59 and 2 at 2.65 Å), 4 Fe at 2.62 Å and 2 Pd at 2.68 Å [cuboctahedron]"}, "shortest_distances_of_other_pairs_Å": {"Fe–Fe": 3.55}, "lowest_mixture_of_other_formulas": [{"formula": "FeNi3", "space_group": "Pm-3m", "share_of_atoms": 0.438, "formation_energy_eV_per_atom": -0.13, "structure_is_from": "the Materials Project"}, {"formula": "Fe2NiPd6", "space_group": "Fmmm", "share_of_atoms": 0.422, "formation_energy_eV_per_atom": -0.155, "structure_is_from": "Alexandria"}, {"formula": "FePd2", "space_group": "I4/mmm", "share_of_atoms": 0.141, "formation_energy_eV_per_atom": -0.161, "structure_is_from": "Alexandria"}], "energy_above_that_mixture_meV_per_atom": 41}, "run_times": {"relaxation_and_ground_state": ["The learned potential PET-OMat, first guess at the structure, which DFT may not use (8 atoms): 9 s on 4 vCPUs (AMD EPYC).", "r²SCAN single point, 8 runs (8 atoms): from 13 s (320 k-points, light settings) to 42 s (320 k-points, spin-polarised, light settings) on 4 vCPUs (Intel Xeon), summing to 3.1 min.", "r²SCAN single point, 17 runs (spin-polarised): from 9 s (16 atoms, 160 k-points, light settings) to 54 s (32 atoms, 80 k-points, light settings) on 16 vCPUs, summing to 7.3 min.", "r²SCAN relaxation, 3 runs (spin-polarised): from 15 s (8 atoms, 392 k-points, 4 steps) to 53 s (16 atoms, 192 k-points, 6 steps) on 16 vCPUs (Intel Xeon), summing to 99 s.", "r²SCAN single point with band energies (8 atoms, 900 k-points, bands at 373 k-points, spin-polarised): 38 s on 16 vCPUs (Intel Xeon).", "Together these used 2.8 vCPU-hours."]}}